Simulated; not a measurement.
{"molecule": "TiH2Cl", "what": "The cross section and rate for the ionisation of chlorodihydridotitanium by electrons, with its polarisability, in the gas", "formula": "H2ClTi", "about": "Each species is calculated as one molecule in vacuum, in its lowest form found. Molecules are chosen to fill series, and some have never been made.", "series": ["The ions of MH2Cl, in the gas", "The ions of TiClX2, in the gas", "The ions of TiH2X, in the gas", "The ions of TiHₙCl, in the gas", "The ions of TiH₃₋ₙClₙ, in the gas", "The ions of TiH2Clₙ, in the gas"], "method": {"structure": "The lowest form found of the neutral, a doublet, from starts that the learned potential OrbMol-v2 proposed. It was relaxed in ωB97X-D3(BJ), in PySCF.", "cross_section": "The binary-encounter-Bethe (BEB) model of Kim and Rudd (Phys. Rev. A 50, 3954), a formula with no fitted constant, on the binding and kinetic energies of Hartree–Fock orbitals from PySCF 2.15.1. Those are in def2-TZVP. The level with the largest share (51%) of the orbital that ωB97X-D3(BJ)'s ion lacks is moved to ωB97M-V's vertical ionisation energy, as is any that lies above that, and the others keep Hartree–Fock's energies, which are often too deep. The rates depend strongly on those levels, so they're rougher than the peak. It's the total over all the ions that a collision gives, but leaves out excitation followed by autoionisation. Orbitals of like energies are listed together. Atoms beyond Ne have that basis uncontracted, and SBKJC core potentials, after Huo and Kim (Chem. Phys. Lett. 319, 576). Ionisation from those cores is left out.", "on_G₀W₀'s_levels": "The same sum, on ωB97X-D3(BJ)'s orbitals in that basis, with their binding energies from PySCF's G₀W₀ (density-fitted, by analytic continuation), and with no level moved. Each estimates a band of the photoelectron spectrum, without spin–orbit coupling, though beyond about 20 eV a real band often breaks up into satellites. Levels that DFT puts deeper than 40 eV only keep DFT's energies, and are marked so. A level's make-up is Löwdin's, in the free atoms' orbitals. Each spin has levels of its own, which only roughly stand for the ion's multiplets.", "dipole_and_polarisability": "ωB97M-V without its VV10 term, in PySCF, with all electrons in x2c-TZVPPall and diffuse functions. The polarisability is the electronic part alone, from the dipole in small static fields."}, "checks_against_measurements": ["On 1 measured peak cross section of a transition metal's compound, BEB on Hartree–Fock's levels is off by 0.30 Å² (2.0%), but that is too few to judge. BEB on G₀W₀'s levels is off by 9.7%.", "The rates, and the cross sections away from the peak, aren't checked.", "On 23 measured first photoelectron bands of transition metals' compounds (mostly closed shells), G₀W₀ is off by a mean of 0.25 eV (2.6%) and at most 0.7 eV, which passes the limit of 5% that was set beforehand. Their deeper levels aren't checked.", "On 16 measured polarisabilities (of hydrides, halides, three metallocenes and OsO4), ωB97M-V is off by a mean of 0.31 Å³ (3.6%), which passes the limit of 6% that was set beforehand, as do its trends. It had no case like this one, so this counts as unchecked."], "vertical_ionisation_energy_eV": {"ωB97M-V": 9.11, "PBE0-D3(BJ)": 8.99, "r²SCAN-D4": 8.78, "B2GP-PLYP-D3(BJ)": 8.99, "CCSD(T)": 8.95}, "Hartree–Fock_orbitals_[binding_eV,kinetic_eV,electrons]": [[11.6, 31.7, 1, "moved to the ionisation energy"], [11.7, 27.1, 1], [11.8, 23.3, 1], [12.4, 19.7, 1], [12.9, 23.3, 4], [13.3, 50.8, 1], [14.1, 25.0, 1], [15.1, 67.4, 1], [29.1, 15.9, 2], [49.9, 66.4, 1], [51.1, 65.7, 2], [52.8, 66.2, 2], [53.8, 65.9, 1], [81.3, 37.3, 1], [83.2, 37.3, 1]], "BEB_cross_section_Å²": {"10 eV": 0.0742, "12 eV": 0.273, "15 eV": 1.36, "20 eV": 3.37, "30 eV": 5.73, "50 eV": 7.37, "70 eV": 7.62, "100 eV": 7.31, "200 eV": 5.72, "500 eV": 3.34, "1000 eV": 2.02}, "its_peak": {"eV": 68, "Å²": 7.62}, "BEB_rate_coefficient_for_Maxwellian_electrons_m³_per_s": {"kT = 2 eV": {"value": 2.1e-16, "with_the_methods'_highest_and_lowest_ionisation_energies": [2.1e-16, 2.4e-16]}, "kT = 3 eV": {"value": 1.8e-15, "with_the_methods'_highest_and_lowest_ionisation_energies": [1.8e-15, 1.9e-15]}, "kT = 5 eV": {"value": 1.2e-14, "with_the_methods'_highest_and_lowest_ionisation_energies": [1.2e-14, 1.2e-14]}, "kT = 10 eV": {"value": 5.8e-14, "with_the_methods'_highest_and_lowest_ionisation_energies": [5.8e-14, 5.9e-14]}}, "on_G₀W₀'s_levels": {"G₀W₀_levels_[binding_eV,kinetic_eV,electrons,make-up]": [[9.3, 79.0, 1, "64% Ti 3d"], [11.0, 29.9, 2, "64% H 1s"], [11.6, 23.4, 1, "58% H 1s"], [11.7, 36.9, 1, "45% H 1s, 30% Ti 3d"], [12.3, 25.4, 4, "86% Cl 3p"], [13.3, 26.7, 1, "81% Cl 3p"], [13.3, 33.0, 1, "73% Cl 3p"], [24.6, 16.1, 2, "91% Cl 3s"], [44.6, 65.2, 3, "99% Ti 3p", "DFT's"], [45.7, 65.4, 3, "99% Ti 3p", "DFT's"], [70.5, 36.9, 2, "98% Ti 3s", "DFT's"]], "BEB_cross_section_Å²": {"10 eV": 0.0267, "12 eV": 0.253, "15 eV": 1.61, "20 eV": 3.71, "30 eV": 6.2, "50 eV": 7.95, "70 eV": 8.25, "100 eV": 7.94, "200 eV": 6.23, "500 eV": 3.64, "1000 eV": 2.2}, "its_peak": {"eV": 69, "Å²": 8.25}, "BEB_rate_coefficient_for_Maxwellian_electrons_m³_per_s": {"kT = 2 eV": 2.2e-16, "kT = 3 eV": 1.9e-15, "kT = 5 eV": 1.3e-14, "kT = 10 eV": 6.3e-14}, "agreement": "Its first level, at 9.34 eV, is 3% above ωB97M-V's vertical ionisation energy. Its peak is 8% above that on Hartree–Fock's levels, and its rate at kT = 3 eV is 9% above theirs."}, "in_ωB97M-V": {"dipole_moment_D": 0.77, "mean_polarisability_Å³": 8.6}, "atoms_in_ωB97X-D3(BJ)_Å": "Ti 0.000 0.000 0.000; H 0.379 -1.679 0.095; H -1.565 0.483 -0.538; Cl 1.497 1.511 0.583", "run_times": ["ωB97X-D3(BJ) relaxations of a neutral species, with its vibrations, and its single points in four functionals and with spin–orbit coupling, and its ions at that structure, its Hartree–Fock orbitals and its dipole in small fields, in PySCF (4 atoms): 310 s on 4 vCPUs (AMD EPYC).", "ωB97X-D3(BJ) single points of a neutral and its cation, with the neutral's Hartree–Fock orbitals and G0W0 levels, in PySCF (4 atoms): 44 s on 4 vCPUs (Intel Xeon)."]}